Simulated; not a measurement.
{"material": "Mn₃Si on ZnO(0001)", "family": "contacts to zinc oxide and gallium oxide", "design": {"semiconductor": "ZnO", "face": "(0001)", "contact": "Mn3Si"}, "method": "Our DFT code. The contact is strained by up to 7% to fit the semiconductor's face, in up to eight orientations. For each, the learned potential PET-MAD searches where the two crystals end and how their outer atoms lie. Cells are ranked by its interface energy plus its energy for straining 1 nm of the contact. The lowest four, of those within 0.4 J/m² of the lowest, are relaxed in r²SCAN with PAW at 480 eV. Each alternates semiconductor and contact, with no vacuum and two interfaces, which are searched separately. Unless the face is polar, its barrier is the mean of the two. The electrostatic potential in the semiconductor's middle places the bulk's HSE06 band edges against r²SCAN's Fermi level, and the result is the mean over the cells. A cell's k-mesh is shifted to leave out the zone's centre and its other high-symmetry points, so that r²SCAN's narrow gap holds the Fermi level back less. VASP supplied the edges' small steps from the k-mesh to the true extrema, and the valence edge's rise by spin–orbit coupling.", "check_against_measurements": {"summary": "This method failed its comparison with measurements on such contacts. Against published electron barriers of 28 contacts on ZnO and β-Ga₂O₃, it was 0.57 eV off (root mean square), and 0.28 eV too low on average. The difference between two contacts was 0.75 eV off, which is worse than the 0.25 eV of predicting none, as it makes barriers vary with the metal far more than measured ones do. Compounds and interface energies are unchecked. That comparison came before the search was made to favour stoichiometric faces, and a rerun of most of its cases was still worse than predicting none. The calculated gaps of ZnO and β-Ga₂O₃ are only 2.50 and 4.19 eV, against a measured 3.35 (as quoted in Allen's thesis, University of Canterbury, 2008) and 4.88 (as quoted by Mock et al., Physical Review B 96, 245205, 2017), so hole barriers are probably too low. So these values are this method's, and aren't known to be a real contact's.", "properties": {}}, "no_result": "2 of its 2 cells gave no result, as their electrons didn't reach self-consistency, their distances or energies were impossible, or their runs were lost.", "run_times": ["structure search with the learned potential PET-MAD, 2 runs (141 to 204 atoms): 660 to 1,136 s each on 16 vCPUs (AMD EPYC)."]}